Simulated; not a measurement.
{"title": "HF breaking the Si–S back bond of (*O)₂(*S)SiF, with a second HF as the proton's relay, on α-cristobalite SiO₂(101) with 4.9 single silanols per nm²", "sort": "cleavage of a back bond", "process": "chemical etching, by neutral molecules or atoms in a vacuum, with no ions, light or solvent", "equation": "(*O)₂(*S)SiF + HF(g) + HF(g) → (*O)₂SiF₂ + *SH + HF(g)", "notation": "A star marks an atom that is bound to the rest of the solid, a dot a dangling bond, and (g) one molecule or atom in the gas.", "surface": "α-cristobalite SiO₂(101) with 4.9 single silanols per nm². S took the place of one of the O atoms that bind the reacting atom to the solid. On the reacting Si atom, F took the place of OH.", "molecules": ["HF, hydrogen fluoride"], "series": [{"series": "A molecule breaks one of a surface atom's bonds (the etchant: HF; the surface: α-cristobalite SiO₂(101) with 4.9 single silanols per nm²; the site: 1; the bond: to *S (a back bond); the atom's end groups: F; the atom's bonds to the solid: 3; the atom's replaced neighbours: 1 S)", "what_changes": "the proton's relay", "here": "HF"}, {"series": "A molecule breaks one of a surface atom's bonds (the etchant: HF; the proton's relay: HF; the surface: α-cristobalite SiO₂(101) with 4.9 single silanols per nm²; the site: 1; the atom's end groups: F; the atom's bonds to the solid: 3; the atom's replaced neighbours: 1 S; the kind of bond: one to the solid)", "what_changes": "the bond", "here": "to *S (a back bond)"}, {"series": "A molecule breaks one of a surface atom's bonds (the etchant: HF; the proton's relay: HF; the surface: α-cristobalite SiO₂(101) with 4.9 single silanols per nm²; the site: 1; the atom's end groups: F; the atom's bonds to the solid: 3; the kind of bond: one to the solid)", "what_changes": "the atom's replaced neighbours, and where an atom has unlike bonds the one that breaks", "here": "1 S, bond to *S (a back bond)"}], "method": {"slab": "The slab was cut from the bulk crystal, with two sheets of tetrahedra. Its lowest layers are held at the bulk's places, and their cut bonds are capped with H. Its top was annealed with the learned potential PET-MAD-S 1.6, and r²SCAN+rVV10 then chose among several forms. For this record DFT relaxed all but the 40 held atoms of the slab's 111 (Si₃₂H₁₅SO₆₂F), in a periodic cell of 12.86 by 12.86 Å at 99° (1.63 nm²) that is 22.5 Å high. The cell's sides and the held atoms' places were set beforehand, with our DFT code, another plane-wave PAW code.", "dft": "Plane-wave PAW DFT in VASP 6.6.1, with a cutoff of 500 eV, the Γ point alone, Gaussian smearing of 0.01 eV and a dipole correction. Each gas is one molecule in a box, at the same cutoff. The PAW datasets are VASP's F_GW_new, H_GW, O_GW_new, S_h and Si, whose projectors are applied in real space on slabs. Structures were converged on r²SCAN+rVV10's own forces, to 0.03 eV/Å unless a doubt says otherwise, by our optimiser, in which a learned potential only chooses the next point. Each energy is then a single point from a fresh start, with its total moment held at a whole number. Where a closed shell on a slab had orbitals that polarise easily, or a narrow gap, a start with opposed moments was tried too, and a triplet if that won, if the gap was narrow or, in r²SCAN+rVV10, if one atom had filled and empty levels close together. A molecule with a small gap was tried at other total moments. Other methods began from r²SCAN+rVV10's moments, and on a slab kept an open shell's total. The lowest state is given, and that search can miss a lower one. The values in HSE06-D3(BJ), rev-vdW-DF2 and RPBE are such single points on r²SCAN+rVV10's structures, and not those methods' own minima or saddles. RPBE has no dispersion term, so can put a state that dispersion binds, as it does a large adsorbed molecule, far too high. Short launches in RPBE start each run, seed its spins, and print the charges of r²SCAN+rVV10's orbitals, which they then hold still. Their energies and forces, of which VASP can warn, aren't used. HSE06's exact exchange is on VASP's coarser grid (PRECFOCK = Fast), which by an estimate puts about 1% of such cases off by 0.02 to 0.05 eV, or over 10% of a small value.", "search": "Paths were searched with the potential PET-MAD (PET-MAD-S 1.6, learned from r²SCAN without spin), with D3(BJ) added. From 1 choice of reacting atoms it relaxed 179 poses with the bonds half made, tried to climb from 26 of them to saddles, and drove the bonds from 16 other starts, and found 41 paths, repeats included. 4 of the lowest paths were then tried in DFT. The record gives one that runs downhill from the gas if there is one, and otherwise the lowest, preferring those without side reactions. Each saddle has a negative curvature in DFT, and was followed down on both sides. A lower path, or another reaction altogether, may exist. Any barrier between the gas and the path's start wasn't searched for in DFT. Beside those counts, a second search from 40 new starts, with another learned potential, offered DFT two further paths. The path that is given came from it. The lowest product was also sought by a second search, from new starts. Adsorbed forms were then sought again, by 236 relaxations on PET-MAD, this time also keeping those in which a proton passes to a base. DFT relaxed none of the new forms. DFT also relaxed an adsorbed form that an earlier search had met on this surface, for this step or another. That gave the adsorbed complex.", "clusters": "A value “on a cluster” is the slab's in HSE06-D3(BJ), plus the named method's less HSE06-D3(BJ)'s on H7F3O2SSi2, which is cut from each structure around the reacting atoms, with H on its 5 cut bonds. A gas is its own cluster. Those runs are PySCF's, all-electron and scalar-relativistic (X2C), with density fitting and no counterpoise correction. The functionals are in x2c-TZVPPall with added diffuse functions, and the VV10 and rVV10 terms are evaluated on densities that were converged without them. CCSD(T) is on restricted Hartree–Fock orbitals in x2c-TZVPPall, with a frozen core, and without the empty natural orbitals that MP2 and HSE06 hardly fill. MP2 adds those orbitals and the step to x2c-QZVPPall with diffuse functions, without extrapolating. Whatever the cluster leaves out, such as most of a molecule's binding by dispersion, stays the hybrid's. As a test of the cut, the change from r²SCAN+rVV10 to HSE06-D3(BJ) in the reaction energy differs by 0.07 eV between cluster and slab, or 37% of that value. In six steps of deposition, ωB97M-V's values on a cluster lay a mean 0.07 eV (6%) from its values on the whole slab in our DFT code, mostly binding more, and 0.19 eV (25%) for one adsorption.", "zero_point_terms": "They are harmonic, from the vibrations of 10 atoms at and around the reacting bonds, with all the others held. DFT's are from central differences of 0.03 Å, which soften the turning of an X–H, so that a free H₂'s or HF's reads up to about 200i cm⁻¹. "}, "known_errors": ["Where 17 saddles from the same search were set against experiments, mostly for small molecules on silicon and metals, r²SCAN+rVV10's energy from the gas was off by 0.38 eV on average (70% of their mean size), and too low in 16. Against seven measured activation energies of eliminations from silanes, halodisilanes and germanes in the gas, r²SCAN+rVV10 with zero-point terms was off by 0.18 eV on average (8%), and missed our mark on the changes between like reactions (0.28 eV off, or about 100% of their mean size). On those molecules ωB97M-V (7%) and CCSD(T) (5%) met our marks. The highest step of one atom's removal didn't predict the measured activation energies of eight whole etches of Si and SiO₂, and missed our mark. Three of those, all by halogens or their atoms, had a stage for which no path to a stable product was found, and the other five were off by 0.8 eV on average (about 80%). These checks, and any counts of repeated searches, are from calculations in our DFT code, another code. The quickest 26 of 28 steps that were searched afresh in both codes had the same sort of outcome, though in one a search found only a part of the path. Their r²SCAN+rVV10 barriers and other energies differed by a mean 0.018 eV (under 2%), and by at most 0.05 eV but for two reaction energies (0.13 and 0.28 eV), whose searches probably found different products. The other 2 weren't compared.", "In a random 44 steps with a whole barrier, a harder search from another seed moved that by a mean 0.04 eV (3%), and lowered no highest saddle by over 0.05 eV, but in two it found only a barrier 0.3 or 0.5 eV (5 or 48%) higher. Of eight with a partial or stray path, it lowered one by 1.05 eV (75% of those barriers' mean). Of 11 with no barrier, it gave a saddle in one. ", "Energies are electronic ones, extrapolated to no smearing, with no zero-point, thermal or entropy terms and no spin–orbit coupling. They hold for this slab and coverage, and the slab's size wasn't varied for this case.", "A lower adsorbed form may still lie nearby. "], "doubts": ["Some of these results are doubtful; see the notes after them."], "reacting_bonds": {"mechanism_searched": "The reacting Si atom gains F, and the S atom from which it parts gains H. The proton goes by way of a second HF, which takes it and gives up one of its own.", "site_and_mechanism": "by a relay", "bonds_to_form": ["Si81–F112", "F114–H113", "S85–H115"], "bonds_to_break": ["F112–H113", "F114–H115", "Si81–S85"]}, "outcome": "One saddle was found on the path.", "values": [{"quantity": "barrier", "definition": "The energy of the saddle less that of the adsorbed complex. The path itself starts 0.49 eV above the latter, and no barrier between those two was calculated.", "eV": {"r²SCAN+rVV10": 1.49, "CCSD(T) on a cluster": null, "HSE06-D3(BJ)": 1.67, "rev-vdW-DF2": 1.48, "RPBE": 1.64, "ωB97M-V on a cluster": null}, "agreement": "The slab's 3 methods with dispersion span 0.19 eV, or 13% of r²SCAN+rVV10's value.", "zero_point_term_to_add_eV": {"r²SCAN+rVV10": -0.14}}, {"quantity": "saddle's energy from the gas", "definition": "The energy of the saddle less that of the reactants apart. It's negative where the saddle lies below the gas's level.", "eV": {"r²SCAN+rVV10": 0.1, "CCSD(T) on a cluster": 0.7, "HSE06-D3(BJ)": 0.41, "rev-vdW-DF2": 0.21, "RPBE": 0.95, "ωB97M-V on a cluster": 0.49}, "agreement": "The slab's 3 methods with dispersion agree on the sign, and span 0.31 eV. RPBE, without dispersion, has the same sign as r²SCAN+rVV10.", "zero_point_term_to_add_eV": {"r²SCAN+rVV10": 0.03}}, {"quantity": "reverse barrier", "definition": "The energy of the saddle less that of the path's end.", "eV": {"r²SCAN+rVV10": 0.61, "CCSD(T) on a cluster": 1.01, "HSE06-D3(BJ)": 0.63, "rev-vdW-DF2": 0.42, "RPBE": 0.32, "ωB97M-V on a cluster": 0.82}, "agreement": "The slab's 3 methods with dispersion span 0.21 eV, or 34% of r²SCAN+rVV10's value.", "zero_point_term_to_add_eV": {"r²SCAN+rVV10": -0.09}}, {"quantity": "adsorption energy", "definition": "The energy of the adsorbed complex less that of the reactants apart. It's negative where the gas binds, before it reacts. Only places near the reacting sites were searched.", "eV": {"r²SCAN+rVV10": -1.39, "CCSD(T) on a cluster": null, "HSE06-D3(BJ)": -1.26, "rev-vdW-DF2": -1.27, "RPBE": -0.69, "ωB97M-V on a cluster": null}, "agreement": "The slab's 3 methods with dispersion agree on the sign, and span 0.13 eV, or 9% of r²SCAN+rVV10's value. RPBE, without dispersion, has the same sign as r²SCAN+rVV10.", "zero_point_term_to_add_eV": {"r²SCAN+rVV10": 0.17}}, {"quantity": "reaction energy", "definition": "The energy of the products apart less that of the reactants apart. It's negative where the step releases energy. The surface after was relaxed from this path's end, and may not be in its lowest form.", "eV": {"r²SCAN+rVV10": -0.2, "CCSD(T) on a cluster": -0.11, "HSE06-D3(BJ)": 0.0, "rev-vdW-DF2": 0.02, "RPBE": 0.62, "ωB97M-V on a cluster": -0.11}, "agreement": "The slab's 3 methods with dispersion lie on both sides of zero, and span 0.22 eV, or 110% of r²SCAN+rVV10's value. RPBE, without dispersion, has the opposite sign to r²SCAN+rVV10.", "zero_point_term_to_add_eV": {"r²SCAN+rVV10": 0.05}}, {"quantity": "reaction energy before anything leaves", "definition": "The energy of the path's end less that of the reactants apart.", "eV": {"r²SCAN+rVV10": -0.51, "CCSD(T) on a cluster": -0.31, "HSE06-D3(BJ)": -0.22, "rev-vdW-DF2": -0.21, "RPBE": 0.63, "ωB97M-V on a cluster": -0.33}, "agreement": "The slab's 3 methods with dispersion agree on the sign, and span 0.30 eV, or 59% of r²SCAN+rVV10's value. RPBE, without dispersion, has the opposite sign to r²SCAN+rVV10.", "zero_point_term_to_add_eV": {"r²SCAN+rVV10": 0.12}}, {"quantity": "desorption energy of what leaves", "definition": "The energy of the products apart less that of the path's end. It includes the surface's relaxation afterwards, and no barrier to it was searched for.", "eV": {"r²SCAN+rVV10": 0.31, "CCSD(T) on a cluster": 0.2, "HSE06-D3(BJ)": 0.23, "rev-vdW-DF2": 0.24, "RPBE": -0.01, "ωB97M-V on a cluster": 0.22}, "agreement": "The slab's 3 methods with dispersion agree on the sign, and span 0.08 eV, or 26% of r²SCAN+rVV10's value.", "zero_point_term_to_add_eV": {"r²SCAN+rVV10": -0.06}}], "rate_constants": {"about": "log₁₀ of rates in s⁻¹ over one saddle at one site, by harmonic transition-state theory. Each takes its method's energies, and r²SCAN+rVV10's quantum vibrations of the atoms that the zero-point terms cover, with those under 50 cm⁻¹ raised to that. The spread is that of the methods with dispersion. It isn't the whole error, since tunnelling, other paths, anharmonic motion and the other atoms' entropy are left out. None is given where a barrier is too low for the theory, or from a molecule that the method binds by under 3kT. They haven't been checked against measurements, and aren't rates of growth or etching.", "tables": [{"of": "From the adsorbed complex over the saddle. The molecule can desorb instead, so this doesn't rank gases by how readily they react.", "rates": [{"celsius": 25, "log10_per_second": {"r²SCAN+rVV10": -10.6, "HSE06-D3(BJ)": -13.6, "rev-vdW-DF2": -10.5, "RPBE": -13.1}, "spread_in_decades": 3.1}, {"celsius": 250, "log10_per_second": {"r²SCAN+rVV10": -0.8, "HSE06-D3(BJ)": -2.6, "rev-vdW-DF2": -0.8, "RPBE": -2.3}, "spread_in_decades": 1.8}, {"celsius": 600, "log10_per_second": {"r²SCAN+rVV10": 4.3, "HSE06-D3(BJ)": 3.3, "rev-vdW-DF2": 4.3, "RPBE": 3.4}, "spread_in_decades": 1.0}]}, {"of": "Backwards from the path's end over the saddle. The molecule can desorb instead, so this doesn't rank gases by how readily they react.", "rates": [{"celsius": 25, "log10_per_second": {"r²SCAN+rVV10": 3.0, "CCSD(T) on a cluster": -3.8, "HSE06-D3(BJ)": 2.6, "rev-vdW-DF2": 6.1, "RPBE": null, "ωB97M-V on a cluster": -0.6}, "spread_in_decades": 9.9}, {"celsius": 250, "log10_per_second": {"r²SCAN+rVV10": 6.5, "CCSD(T) on a cluster": 2.7, "HSE06-D3(BJ)": 6.3, "rev-vdW-DF2": 8.3, "RPBE": null, "ωB97M-V on a cluster": 4.4}, "spread_in_decades": 5.6}, {"celsius": 600, "log10_per_second": {"r²SCAN+rVV10": 8.3, "CCSD(T) on a cluster": null, "HSE06-D3(BJ)": null, "rev-vdW-DF2": null, "RPBE": null, "ωB97M-V on a cluster": null}}]}]}, "notes": ["A separate search over sites and conformers found no product of this equation alone that lies more than 0.05 eV below this path's.", "CCSD(T) on a cluster gave no energy for the adsorbed complex. That calculation wasn't run.", "ωB97M-V on a cluster gave no energy for the adsorbed complex. That calculation wasn't run."], "states": {"about": "All of these are r²SCAN+rVV10's, unless a key names another method. An atom's number is its place in the cell, and a bonded neighbour is any atom within about 1.3 times the sum of the covalent radii, which at a saddle can be a mere contact. Energies count from the surface before the step, with any arriving gas far away. An imaginary wavenumber is from DFT's curvature along a direction that the optimiser's model gave, so its size is roughly a lower limit. Stiff vibrations are the harmonic ones above 1300 cm⁻¹, of the atoms around the reacting bonds alone. A slab's gap and edges are those of the whole thin slab at its k-points, surface states and underside included, so they aren't the material's own. Where a molecule has no bound empty level, its LUMO is a state of its box. The dipole is the whole cell's, and is positive where its positive end is on top. Bader's charges are from VASP's smooth valence density, in basins that critic2 found, and in tests lay up to 0.23 e from those of our DFT code (about 6% of Si's, and 10% of H's). ", "in_order": [{"state": "the surface before the step", "is": "a minimum", "lengths_Å": {"Si81–S85": 2.09}, "bonded_neighbours_Å": {"Si81": "F111 1.59, O78 1.61, O57 1.61, S85 2.09", "S85": "Si81 2.09, Si61 2.13"}, "bader_charges_e": {"Si81": 3.13, "S85": -1.35}, "gap_eV": {"r²SCAN+rVV10": 5.67, "HSE06-D3(BJ)": 6.44}, "band_edges_from_the_vacuum_eV": {"r²SCAN+rVV10": {"highest_filled": -7.26, "lowest_empty": -1.59}, "HSE06-D3(BJ)": {"highest_filled": -7.87, "lowest_empty": -1.43}}, "dipole_e_Å": -0.14, "angles_deg": {"Si81–S85–Si61": 108}}, {"state": "the first arriving gas", "is": "a molecule of HF", "lengths_Å": {"F112–H113": 0.92}, "stiff_vibrations_per_cm": [4055], "bonded_neighbours_Å": {"F112": "H113 0.92", "H113": "F112 0.92"}, "bader_charges_e": {"F112": -0.77, "H113": 0.77}, "homo_lumo_gap_eV": {"r²SCAN+rVV10": 9.72, "HSE06-D3(BJ)": 10.73}}, {"state": "the second arriving gas", "is": "a molecule of HF", "lengths_Å": {"F114–H115": 0.92}, "stiff_vibrations_per_cm": [4055], "bonded_neighbours_Å": {"F114": "H115 0.92", "H115": "F114 0.92"}, "bader_charges_e": {"F114": -0.77, "H115": 0.77}, "homo_lumo_gap_eV": {"r²SCAN+rVV10": 9.72, "HSE06-D3(BJ)": 10.73}}, {"state": "the adsorbed complex", "is": "a minimum off the path, the lowest that was found with the gas whole, which may lie at another site", "energy_eV": -1.39, "lengths_Å": {"F114–H113": 3.43, "F112–H113": 0.97, "F114–H115": 0.96, "H113–O98": 1.52, "H115–O97": 1.6}, "stiff_vibrations_per_cm": [3024, 3219], "bonded_neighbours_Å": {"O97": "H101 0.97, Si73 1.65", "O98": "H102 0.99, Si74 1.64", "F112": "H113 0.97", "H113": "F112 0.97", "F114": "H115 0.96", "H115": "F114 0.96"}, "bader_charges_e": {"O97": -1.48, "O98": -1.49, "F112": -0.83, "H113": 0.8, "F114": -0.8, "H115": 0.78, "sum over the atoms from the gas": -0.06}, "gap_eV": {"r²SCAN+rVV10": 5.62, "HSE06-D3(BJ)": 6.43}, "dipole_e_Å": -0.42}, {"state": "the path's start", "is": "a minimum", "energy_eV": -0.89, "lengths_Å": {"Si81–F112": 4.13, "F114–H113": 1.65, "S85–H115": 2.11, "F112–H113": 0.95, "F114–H115": 0.95, "Si81–S85": 2.11}}, {"state": "the saddle", "is": "a saddle", "energy_eV": 0.1, "lengths_Å": {"Si81–F112": 1.94, "F114–H113": 1.13, "S85–H115": 1.59, "F112–H113": 1.15, "F114–H115": 1.2, "Si81–S85": 2.22}, "angles_deg": {"H113–F112–Si81": 122, "S85–Si81–F112": 85, "F112–H113–F114": 164, "H115–F114–H113": 87, "F114–H115–S85": 160, "Si81–S85–H115": 99}, "imaginary_wavenumber_per_cm": 771, "stiff_vibrations_per_cm": [1529, 1929], "bonded_neighbours_Å": {"Si81": "F111 1.61, F112 1.94, O57 1.62, O78 1.66, S85 2.22", "S85": "H115 1.59, Si61 2.18, Si81 2.22", "F112": "H113 1.15, Si81 1.94", "H113": "F114 1.13, F112 1.15", "F114": "H113 1.13, H115 1.20", "H115": "F114 1.20, S85 1.59"}, "bader_charges_e": {"Si81": 3.16, "S85": -1.15, "F112": -0.82, "H113": 0.75, "F114": -0.72, "H115": 0.5}, "gap_eV": {"r²SCAN+rVV10": 6.55, "HSE06-D3(BJ)": 7.43}, "dipole_e_Å": -0.06}, {"state": "the path's end", "is": "a minimum", "energy_eV": -0.51, "lengths_Å": {"Si81–F112": 1.59, "F114–H113": 0.93, "S85–H115": 1.35, "F112–H113": 1.79, "F114–H115": 2.22, "Si81–S85": 3.3}, "stiff_vibrations_per_cm": [2640, 3861], "bonded_neighbours_Å": {"Si81": "F111 1.58, F112 1.59, O57 1.59, O78 1.61", "S85": "H115 1.35, Si61 2.10", "F112": "Si81 1.59", "H113": "F114 0.93", "F114": "H113 0.93", "H115": "S85 1.35"}, "bader_charges_e": {"Si81": 3.26, "S85": -0.65, "F112": -0.85, "H113": 0.8, "F114": -0.8, "H115": 0.0}, "gap_eV": {"r²SCAN+rVV10": 5.3, "HSE06-D3(BJ)": 6.07}, "dipole_e_Å": -0.11}, {"state": "the surface after the step", "is": "a minimum", "lengths_Å": {"Si81–F112": 1.57, "S85–H115": 1.34, "Si81–S85": 3.31}, "stiff_vibrations_per_cm": [2689], "bonded_neighbours_Å": {"Si81": "F112 1.57, F111 1.58, O57 1.60, O78 1.61", "S85": "H115 1.34, Si61 2.10", "F112": "Si81 1.57", "H115": "S85 1.34"}, "bader_charges_e": {"Si81": 3.26, "S85": -0.62, "F112": -0.84, "H115": -0.03}, "gap_eV": {"r²SCAN+rVV10": 5.3, "HSE06-D3(BJ)": 6.07}, "band_edges_from_the_vacuum_eV": {"r²SCAN+rVV10": {"highest_filled": -6.81, "lowest_empty": -1.51}, "HSE06-D3(BJ)": {"highest_filled": -7.41, "lowest_empty": -1.35}}, "dipole_e_Å": -0.04}, {"state": "the leaving gas", "is": "a molecule of HF", "lengths_Å": {"F114–H113": 0.92}, "stiff_vibrations_per_cm": [4056], "bonded_neighbours_Å": {"H113": "F114 0.92", "F114": "H113 0.92"}, "bader_charges_e": {"H113": 0.77, "F114": -0.77}, "homo_lumo_gap_eV": {"r²SCAN+rVV10": 9.72, "HSE06-D3(BJ)": 10.73}}]}, "structures": {"about": "Positions in Å of the reacting groups and the atoms that hold them, with the vacuum along +z. The minima and saddles are r²SCAN+rVV10's. The slab is periodic in its plane, so two bonded atoms may be printed a cell apart.", "the path's start": "O57 5.29 11.10 11.66; Si61 7.52 14.15 11.82; O78 3.65 13.03 12.39; Si81 4.90 12.12 12.83; S85 6.45 13.37 13.52; F111 4.49 11.31 14.12; F112 6.34 9.39 15.57; H113 7.05 9.98 15.35; F114 8.05 11.23 15.00; H115 7.63 11.90 14.46", "the saddle": "O57 5.29 11.03 11.81; Si61 7.54 14.18 11.80; O78 3.93 13.10 12.33; Si81 4.93 12.00 13.05; S85 6.38 13.60 13.56; F111 3.85 11.53 14.15; F112 6.02 10.89 14.21; H113 7.10 11.18 14.49; F114 8.06 11.75 14.69; H115 7.52 12.70 14.21", "the path's end": "O57 5.12 10.86 11.69; Si61 7.57 14.40 11.78; O78 3.61 12.78 12.53; Si81 4.45 11.50 12.99; S85 6.37 14.13 13.48; F111 3.47 10.50 13.73; F112 5.48 11.64 14.19; H113 7.19 11.30 14.61; F114 8.06 11.48 14.88; H115 7.33 13.43 14.10"}, "notes_on_the_results": {"doubts": ["The path's start lies 0.49 eV above the adsorbed complex. No path up to it was converged, so a higher saddle may lie there."]}, "run_times": ["relaxations with the learned potential PET-MAD and D3(BJ) (111 atoms): 44 s on 8 vCPUs (Intel Xeon).", "search for the step's paths with the learned potential PET-MAD and D3(BJ) (115 atoms): 3,115 s on 16 vCPUs (AMD EPYC).", "starts for a second search with the learned potential PET-MAD and D3(BJ) (115 atoms): 452 s on 8 vCPUs (AMD EPYC).", "searches for saddles and their ends with a learned potential, and not DFT (115 atoms): 85 s on one shared H100.", "single points on a second search's paths with the learned potential PET-MAD and D3(BJ) (115 atoms): 170 s on 4 vCPUs (AMD EPYC).", "search for the lowest product with the learned potential PET-MAD and D3(BJ), 2 runs (113 to 115 atoms): 553 to 698 s each on 16 vCPUs (AMD EPYC).", "first guesses at the step's saddles with the learned potential PET-MAD and D3(BJ) (113 atoms): 213 s on 16 vCPUs (Intel Xeon).", "relaxations with a learned potential, and not DFT (113 atoms): 52 s on one shared H100.", "checks of the proposed structures with the learned potential PET-MAD and D3(BJ) (113 atoms): 28 s on 8 vCPUs (AMD EPYC).", "search for adsorbed complexes with the learned potential PET-MAD and D3(BJ), 2 runs (115 atoms): 661 to 712 s each on 16 vCPUs (Intel Xeon).", "single points of a molecule or a capped cluster in HSE06-D3(BJ), ωB97M-V, r²SCAN+rVV10, in a triple-zeta basis, in PySCF, 6 runs (2 to 15 atoms): 6 to 100 s each on 8 vCPUs (AMD EPYC).", "CCSD(T) of a molecule or a capped cluster in a triple-zeta basis, with MP2 in a quadruple-zeta one, in PySCF, 3 runs (2 to 11 atoms): 5 to 102 s each on 8 vCPUs (AMD EPYC).", "CCSD(T) of a molecule or a capped cluster in a triple-zeta basis, with MP2 in a quadruple-zeta one, in PySCF, 3 runs (13 to 15 atoms): 161 to 548 s each on 16 vCPUs (AMD EPYC)."]}